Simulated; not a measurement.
{"formula": "ZrZn3", "space_group": "Pmmn", "property": "plasma frequency and Fermi velocity", "method": {"name": "r²SCAN", "program": "The DFT code and BoltzTraP2 26.3.1", "known_error": "In our tests on 28 metals, its plasma frequencies missed the measured ones by 13% in the median and were mostly too high, most of all in the magnets Fe and FeSn, at 1.7 and 2.6 times the measured."}, "notes": ["BoltzTraP2 interpolated the bands from 270 irreducible k-points. The sums over the Fermi surface are at 300 K, without spin–orbit coupling. The plasma frequency is Drude's, unscreened. All electrons are taken to have one mean free path λ, which isn't calculated. Correlations that make electrons heavier are left out."], "caution": "The crystal's structure or ground state is in some doubt; see the notes after the results.", "structure": {"origin_choice": 2, "cell": {"a": 4.095, "b": 5.525, "c": 5.732}, "sites": [["Zr", "2a", 0.25, 0.25, 0.097], ["Zn", "2b", 0.25, 0.75, 0.2488], ["Zn", "4e", 0.25, 0.5032, 0.638]], "relaxed_in": "r²SCAN", "starting_structure": "a calculated one from the Alexandria database"}, "values": {"plasma_frequency_eV": 4.74, "rms_fermi_velocity_1e5_m_per_s": 5.12, "resistivity_times_mean_free_path_1e-16_ohm_m2": 11.6, "lowest_plasma_frequency_eV": 3.73, "highest_plasma_frequency_eV": 5.48, "resistivity_times_mean_free_path_along_best_axis_1e-16_ohm_m2": 8.31, "resistivity_times_mean_free_path_along_worst_axis_1e-16_ohm_m2": 18.8}, "ground_state": {"method": "r²SCAN", "program": "dft", "energy_above_hull_meV_per_atom": 19, "magnetic_order": "none"}, "notes_on_the_results": {"notes": ["The plasma frequency is 5.48 eV along a, 4.84 along b and 3.73 along c, with a root mean square of 4.74. On their own k-mesh, these sums have 0.53 states per eV and atom at the Fermi level.", "The resistivity times λ is 8.31 × 10⁻¹⁶ Ω m² along a, 11.7 along b and 18.8 along c, with a harmonic mean of 11.6.", "The remaining notes are on the crystal's structure and ground state.", "The crystal lies 19 meV per atom above another structure of this formula, one from the Materials Project in space group P6_3/mmc."]}, "run_times": {"this_property": ["r²SCAN single point with band energies (8 atoms, 350 k-points, bands at 112 k-points): 16 s on 4 vCPUs (Intel Xeon).", "r²SCAN single point with band energies, 2 runs (8 atoms, 350 k-points): 8 s (bands at 270 k-points) and 23 s (bands at 320 k-points) on 16 vCPUs.", "BoltzTraP2, band interpolation and Boltzmann transport, 2 runs (8 atoms, 6 bands): 4 s (112 irreducible k-points) and 4 s (270 irreducible k-points) on 4 vCPUs (AMD EPYC).", "Together these used 9.9 vCPU-minutes."]}}